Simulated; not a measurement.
{"formula": "Ta3Nb6W", "space_group": "P2_1/m", "property": "plasma frequency and Fermi velocity", "method": {"name": "r²SCAN", "program": "The DFT code and BoltzTraP2 26.3.1", "known_error": "In our tests on 28 metals, its plasma frequencies missed the measured ones by 13% in the median and were mostly too high, most of all in the magnets Fe and FeSn, at 1.7 and 2.6 times the measured."}, "notes": ["The sums over the Fermi surface are at 300 K, without spin–orbit coupling. The plasma frequency is Drude's, unscreened. All electrons are taken to have one mean free path λ, which isn't calculated. Correlations that make electrons heavier are left out."], "caution": "Some of these results are doubtful; see the notes after them.", "structure": {"cell": {"a": 8.058, "b": 4.642, "c": 9.867, "beta": 105.5}, "sites": [["Ta", "2e", 0.0495, 0.25, 0.4001], ["Ta", "2e", 0.2474, 0.25, 0.0039], ["Ta", "2e", 0.8532, 0.25, 0.8004], ["Nb", "2e", 0.1562, 0.25, 0.6979], ["Nb", "2e", 0.3554, 0.25, 0.3065], ["Nb", "2e", 0.5475, 0.25, 0.8942], ["Nb", "2e", 0.6494, 0.25, 0.1966], ["Nb", "2e", 0.7429, 0.25, 0.4988], ["Nb", "2e", 0.9479, 0.25, 0.1014], ["W", "2e", 0.4506, 0.25, 0.5993]], "relaxed_in": "r²SCAN", "starting_structure": "a calculated one from the Alexandria database"}, "values": {"plasma_frequency_eV": 5.5, "rms_fermi_velocity_1e5_m_per_s": 4.18, "resistivity_times_mean_free_path_1e-16_ohm_m2": 7.58, "lowest_plasma_frequency_eV": 5.4, "highest_plasma_frequency_eV": 5.61, "resistivity_times_mean_free_path_along_best_axis_1e-16_ohm_m2": 7.14, "resistivity_times_mean_free_path_along_worst_axis_1e-16_ohm_m2": 8.0}, "ground_state": {"method": "r²SCAN", "program": "dft", "energy_above_hull_meV_per_atom": 20, "magnetic_order": "none"}, "notes_on_the_results": {"notes": ["The plasma frequency is 5.61 eV at 3° from [10−1], 5.48 at 9° from [101] and 5.40 along b, with a root mean square of 5.50. On their own k-mesh, these sums have 1.18 states per eV and atom at the Fermi level.", "The resistivity times λ is 7.14 × 10⁻¹⁶ Ω m² at 19° from [10−1], 7.66 along b and 8.00 at 7° from [101], with a harmonic mean of 7.58.", "These figures aren't quite converged: between the two densest k-meshes that were used, the lowest, the middle and the highest plasma frequency differ by 0.36, 0.23 and 0.24 eV, and their root mean square by 5%.", "A check of the slopes at some points suggests that the interpolation makes the plasma frequency about 6% too low."]}, "run_times": {"this_property": ["r²SCAN single point with band energies, 28 runs (20 atoms, 120 k-points): from 20 s (bands at 63 k-points) to 2.2 min (bands at 710 k-points) on 16 vCPUs, summing to 32 min.", "BoltzTraP2, band interpolation and Boltzmann transport, 4 runs (20 atoms): from 4 s (22 bands, 63 irreducible k-points) to 11 s (23 bands, 1,199 irreducible k-points) on 4 vCPUs (AMD EPYC), summing to 27 s.", "BoltzTraP2, band interpolation and Boltzmann transport, 2 runs (20 atoms, 23 bands): 38 s (3,219 irreducible k-points) and 5.6 min (9,223 irreducible k-points) on 32 vCPUs (AMD EPYC).", "Together these used 12 vCPU-hours."]}}